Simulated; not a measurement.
{"step": "Co(EtCp)2* + O* → Co(cyclo[C(CHCH3)CHCHCHCH])(EtCp)* + OH*", "abbreviations": {"EtCp": "ethylcyclopentadienyl, C7H9"}, "face": "Co(0001)", "about": "Part of a network of reactions for the thermal atomic layer deposition of Co on itself. The slab was cut from the crystal at rev-vdW-DF2's lattice (a = 2.478, c = 4.003 Å), and is 6.0 Å thick, with its lowest 50% of atoms held. It's a magnet in rev-vdW-DF2, with up to 1.7 μB on an atom, and the learned potentials that proposed its structures take no spin. In rev-vdW-DF2's tests of this slab with Cl, CO and an adatom, a finer k-mesh than the energies' moved an energy of adsorption by up to 0.02 eV (1.2%), a wider cell (where the site was the same) by 0.01 eV (0.7%), and more held layers by 0.02 eV (0.9%), where the percentages are of those energies' mean size. r²SCAN+rVV10 makes the clean slab a stronger magnet than rev-vdW-DF2 does (1.80 μB an atom against 1.67), and can stand apart on it: counted from CH₄ and H₂, it puts a C atom 0.67 eV higher, against at most 0.13 on the pure metals without spin.", "method": "Plane-wave PAW DFT in our DFT code. rev-vdW-DF2 made the structures and vibrations, from starts that learned potentials proposed, and r²SCAN+rVV10, optB88-vdW and RPBE are single points on those structures. optB88-vdW is close kin to rev-vdW-DF2, so their agreement shows little, and RPBE has no dispersion, so it binds large fragments too weakly. A star marks what is adsorbed. Each fragment is alone in its cell on a clean face, where a film that grows is crowded and rough. Energies are electronic, with no zero-point energy unless they say so. The slab is Co100, with its lowest 50 atoms held, in a cell of 1.33 nm² by 25 Å, with a dipole correction. Its k-mesh is 2×2 shifted for structures and 2×2 shifted for energies, which are extrapolated from a Gaussian smearing of 0.2 eV. Each energy had a search for lower electronic states. rev-vdW-DF2's also tested for a magnet, and the other methods have spin only where it found one. Wavenumbers are with the slab held still, so by the reduced mass the stretch of a bond to one of its atoms is too low, by up to about half where that atom is much the lighter. Reactants and products are each at their lowest found, and apart, from runs that aren't among those timed here. For a metal complex that any cycle doses, a whole silane, H2, O2, O3 and N2O, that is only among the forms in which it lands from the gas. Atoms count as bonded within 1.22 times the sum of their covalent radii plus 0.1 Å, and hollows of different stacking aren't told apart.", "search": "The learned potential PET-MAD began 18 scans and 40 guesses with the bonds half made, and refined the lowest, which it also tried at 24 other places. Another learned potential climbed from 32 copies of the lowest tops. DFT tried 4 of the lowest paths, and a lower one may exist. Moves between sites and conformers are taken to be faster than the step. One calculator jumped between all these structures, which is the likely cause of any warning on its trajectory's energy.", "known_errors": ["Against 15 barriers of small molecules on Ru, Rh, Ir and NiAl, derived from measurements (three are those of functionals that match molecular beams, one of them RPBE), the mean absolute error was 0.41 eV (46% of the mean size) in rev-vdW-DF2, 0.50 (55%) in r²SCAN+rVV10, 0.35 (39%) in optB88-vdW and 0.16 (18%) in RPBE. On average rev-vdW-DF2 put the 7 from the gas 0.56 eV (77%) too low, the 5 splittings on the surface 0.29 eV (31%) too low and the 3 recombinations 0.28 eV (22%) too high. In rev-vdW-DF2, 29 differences between them of over 0.2 eV (0.87 on average) were 58% off, and 86% had the right sign. So rev-vdW-DF2 missed our pass mark (0.2 eV and 25%, with differences under 50% off and 85% right in sign). RPBE met it. Trends between faces are barely tested. No measured case had a halogen, a precursor or a large ligand, or was on Mo or a silicide.", "In all 26 whole reactions that were checked against tabulated enthalpies (of metal halides, carbonyls and RuO₄), all four methods put the way from the gaseous precursor to the film too far uphill, by a mean 1.6 to 1.9 eV a molecule (47% to 57% of the mean size). Their spread doesn't show this error, and how it's shared among the steps is unknown.", "A random 162 steps were searched again on PET-MAD alone, about three times as hard and from another seed. In rev-vdW-DF2 its top was over 0.1 eV lower (about 14% of a typical barrier) in 24, and that much higher in 11. Only 10 of the lower ones were converged saddles that lead to the products, and those were at most 0.5 eV lower.", "As a test of the program alone, VASP made r²SCAN+rVV10 single points on the same structures for 1099 steps of smaller fragments without spin. Its barriers differed from our DFT code's by a mean 0.004 eV (0.6% of their mean size), and by at most 0.03."], "outcome": "On the lowest proposed path DFT found no saddle, and its products relaxed straight back to the reactants. The path may rise further, so the barrier is a lower bound for it. The top is no stationary point: DFT relaxed it with its reacting coordinates held where PET-MAD's path was highest, and with springs on any other bond within the adsorbate that was about to part.", "top_above_the_reactants_eV": {"rev-vdW-DF2": 0.99, "r²SCAN+rVV10": 0.78, "optB88-vdW": 1.01, "RPBE": 1.05, "range": "0.27 eV, 28% of their mean size (0.23 eV without RPBE)"}, "reaction_energy_eV": {"rev-vdW-DF2": -0.64, "r²SCAN+rVV10": -0.72, "optB88-vdW": -0.38, "RPBE": 1.0, "range": "1.72 eV, 251% of their mean size (0.34 eV without RPBE)", "signs": "differ, but only by RPBE's"}, "rates": {"about": "By transition-state theory, at kT/h over the highest in free energy of the top and the two sides, with no tunnelling, diffusion or count of equivalent paths. Where two fragments meet, a constant is per site, and is to be multiplied by both coverages. The adsorbate's atoms vibrate harmonically on a rigid slab, with imaginary modes and those under 50 cm⁻¹ raised to that, which understates the entropy of what is loosely bound.", "°C": [200, 300, 400], "forward": {"rev-vdW-DF2_zero_point_change_to_the_top_eV": -0.13, "rev-vdW-DF2_prefactor_over_the_top_at_300_°C_per_s": "3.5e+12", "log10_rate_constant_per_s": {"rev-vdW-DF2": [3.3, 5.0, 6.1], "r²SCAN+rVV10": [5.6, 6.8, 7.7], "optB88-vdW": [3.2, 4.8, 6.0], "RPBE": [2.7, 4.5, 5.7], "range": [2.9, 2.3, 2.0], "range_without_RPBE": [2.4, 2.0, 1.7]}}, "backward": {"rev-vdW-DF2_zero_point_change_to_the_top_eV": 0.1, "rev-vdW-DF2_prefactor_over_the_top_at_300_°C_per_s": "1.7e+13", "log10_rate_constant_per_s": {"rev-vdW-DF2": [-5.1, -2.0, 0.2], "r²SCAN+rVV10": [-3.7, -0.8, 1.2], "optB88-vdW": [-2.5, 0.2, 2.0], "RPBE": [11.7, 11.9, 12.1], "range": [16.8, 13.9, 11.9], "range_without_RPBE": [2.6, 2.2, 1.8]}}}, "in_rev-vdW-DF2": {"apart": {"Co(EtCp)2*": "C to 1 Co (×2); C to 3 Co; H to 1 Co", "O*": "O to 3 Co", "Co(cyclo[C(CHCH3)CHCHCHCH])(EtCp)*": "Co to 4 Co; C to 1 Co (×10)", "OH*": "O to 3 Co"}, "along_the_path": {"before": {"eV_against_the_top_on_the_structures_mesh": -0.97, "parting_C6–H7_Å": 1.1, "forming_H7–O34_Å": 2.33, "bonded": "C to 2 Co; H to 1 Co; C to 1 Co; O to 3 Co"}, "top": {"eV_against_the_top_on_the_structures_mesh": 0.0, "parting_C6–H7_Å": 1.61, "forming_H7–O34_Å": 1.08, "bonded": "C to 1 Co; H to 1 Co; O to 3 Co"}}, "at_the_top": {"bonds_to_the_slab_Å": {"C14–Co(s)": [2.11], "H15–Co(s)": [1.73], "O34–Co(s)": [1.93, 1.95, 1.95]}, "own_bonds_Å": {"C2–C6": 1.5, "Co1–C9": 2.23, "C6–C9": 1.4, "Co1–C10": 2.04, "C9–C10": 1.45, "Co1–C12": 2.0, "C10–C12": 1.43, "Co1–C14": 2.08, "C12–C14": 1.48, "C14–H15": 1.17, "Co1–C16": 2.05, "C9–C16": 1.46, "C14–C16": 1.48, "C18–C22": 1.53, "Co1–C25": 2.08, "C22–C25": 1.5, "Co1–C26": 2.07, "C25–C26": 1.43, "Co1–C28": 2.04, "C26–C28": 1.43, "Co1–C30": 2.05, "C28–C30": 1.44, "Co1–C32": 2.06, "C25–C32": 1.44, "C30–C32": 1.42}, "bader_charge_e": -0.72, "bader_charges_e": {"Co1": 0.69, "C2": 0.03, "C6": -0.11, "C9": -0.03, "C10": -0.11, "C12": -0.18, "C14": -0.28, "C16": -0.21, "C18": 0.03, "C22": 0.06, "C25": -0.09, "C26": -0.1, "C28": -0.11, "C30": -0.1, "C32": -0.11, "O34": -1.11}, "work_function_eV": {"clean": 5.22, "with_it": 3.73}, "d_band_centre_of_the_bonded_atoms_when_clean_eV": -1.39, "moment_of_the_cell_μB": {"clean": 165.6, "with_it": 164.97}, "largest_move_of_a_slab_atom_Å": 0.11, "wavenumbers_cm-1": "124i 35 49 55 61 66 86 94 97 119 147 161 198 222 229 248 275 304 313 321 349 362 376 387 438 448 461 489 515 568 579 589 612 627 684 747 756 765 783 801 816 823 829 847 859 882 887 903 922 943 968 989 1012 1017 1028 1032 1041 1046 1048 1059 1067 1129 1187 1194 1203 1220 1237 1246 1294 1298 1322 1340 1346 1353 1365 1366 1390 1410 1424 1432 1436 1446 1455 1462 1731 2247 2857 2876 2920 2921 2936 2997 3000 3003 3034 3090 3102 3116 3121 3133 3141 3151", "structure_Å": "Co1 0.00 0.00 3.91; C2 3.06 2.82 3.86; H3 3.32 2.11 4.67; H4 3.55 3.78 4.08; H5 3.51 2.44 2.93; C6 1.57 2.99 3.73; H7 1.41 3.78 2.33; H8 1.08 3.67 4.43; C9 0.77 1.97 3.20; C10 -0.67 1.83 3.29; H11 -1.32 2.50 3.85; C12 -1.13 0.77 2.45; H13 -2.15 0.41 2.37; C14 0.06 0.12 1.83; H15 0.06 -1.05 1.76; C16 1.21 0.79 2.46; H17 2.24 0.44 2.41; C18 3.07 -2.48 3.75; H19 3.51 -2.46 4.76; H20 3.26 -1.50 3.28; H21 3.61 -3.23 3.16; C22 1.58 -2.81 3.79; H23 1.44 -3.81 4.24; H24 1.20 -2.92 2.75; C25 0.73 -1.84 4.55; C26 -0.70 -1.83 4.57; H27 -1.35 -2.49 3.98; C28 -1.14 -0.76 5.41; H29 -2.17 -0.48 5.60; C30 0.03 -0.12 5.96; H31 0.03 0.74 6.62; C32 1.17 -0.78 5.42; H33 2.20 -0.50 5.60; O34 1.35 4.08 1.30; Co(s) 0.09 -0.98 0.03; Co(s) 0.05 3.33 0.05; Co(s) 2.63 3.30 0.05; Co(s) 1.34 5.56 0.06"}}, "notes": ["Co(EtCp)2* is taken as it lands from the gas, with no full bond from its Co to the slab. A form with one may be much lower, and may be the one in which it lands on another face.", "Whatever has over nine atoms other than H is in a wider cell than the rest. Each energy is taken against its own cell's clean slab."], "doubts": ["Some of these results are doubtful; see the notes after them."], "notes_on_the_results": {"doubts": ["Co(cyclo[C(CHCH3)CHCHCHCH])(EtCp)* changes the cell's moment by -2.6 μB in rev-vdW-DF2, but by +1.8 in r²SCAN+rVV10, so their magnetic states may differ.", "Co(cyclo[C(CHCH3)CHCHCHCH])(EtCp)* has a ring that lies on the slab, and holds its Co by only one carbon, so it's well on the way to splitting."]}, "run_times": ["a search for a fragment's poses with the learned potential PET-MAD (133 atoms): 1,648 s on 16 vCPUs (AMD EPYC).", "a search for a step's saddles with the learned potential PET-MAD (134 atoms): 3,394 s on 16 vCPUs (AMD EPYC).", "rev-vdW-DF2 search for a saddle and its ends in our DFT code, with the learned potential PET-MAD choosing the steps, 2 runs (134 atoms): 971 to 10,524 s each on 16 vCPUs (Intel Xeon).", "rev-vdW-DF2 relaxation of a slab in our DFT code (100 atoms): 225 s on 16 vCPUs (AMD EPYC).", "rev-vdW-DF2 single point on a slab in our DFT code, with a search for lower electronic states, 3 runs (100 to 134 atoms): 552 to 1,021 s each on 16 vCPUs (Intel Xeon).", "r²SCAN+rVV10 single point on a slab in our DFT code, with a search for lower electronic states, 2 runs (100 to 134 atoms): 836 to 1,645 s each on 16 vCPUs (Intel Xeon).", "optB88-vdW single point on a slab in our DFT code, with a search for lower electronic states, 2 runs (100 to 134 atoms): 289 to 1,740 s each on 16 vCPUs (AMD EPYC, Intel Xeon).", "RPBE single point on a slab in our DFT code, with a search for lower electronic states, 2 runs (100 to 134 atoms): 297 to 581 s each on 16 vCPUs (AMD EPYC).", "searches for saddles and their ends with a learned potential, and not DFT (134 atoms): 30 s on one shared H100.", "rev-vdW-DF2 force constants of an adsorbate by finite differences in our DFT code, 6 runs (134 atoms): 2,029 to 6,604 s each on 16 vCPUs (AMD EPYC, Intel Xeon)."]}